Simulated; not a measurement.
{"formula": "Ag2PbRuBr8", "space_group": "P2/m", "property": "orbital make-up of the electronic states", "method": {"name": "r²SCAN+rVV10, with Löwdin's projections of the states", "program": "our DFT code", "known_error": "In our tests on 61 crystals, our DFT code and VASP agreed within 0.05 eV on a centre and 1 point on a share nine times in ten, but another choice of orbitals often changes a share by 10 to 60% of itself, and typically moves a centre by 0.1 eV, or by 0.3 for an early metal's d and 0.7 for a metal's p."}, "notes": ["Our DFT code projects the states on free atoms' orbitals, made orthogonal by Löwdin's method, and our own script averages over energy, so counts and shares are approximate.", "A shell's centre is the mean energy of the middle 80% of its filled states, over all its element's atoms, and its marks are the means around their 10% and 90% points. Its count includes its share of the bonds, so a formally empty shell has one too.", "Energies are from the Fermi level, and states are counted down to −12 eV, or −17 for Pb 6s, Pb 6p and Br 4p. A shell may have gaps between its marks, so its centre is a mean and needn't be a level. Weight in a distant band can pull a mark far out, and the centre too.", "Densities of states are of both spins, and are converged to about 5%, except beside narrow peaks and in dips. Those at the Fermi level are averaged over about 0.1 eV, so beside a steep edge they take in its tail.", "The rest of the states lies in shells that aren't named, such as most elements' outer s, or in no orbital, as between the atoms. Most metals' empty p shells aren't projected on, so their neighbours' counts and shares take in part of that weight.", "These states are calculated without spin–orbit coupling, which would split Br 4p and Pb 6p.", "The remaining notes are on the crystal's structure and ground state.", "Without a U, r²SCAN+rVV10 can turn an insulating oxide or halide with moments into a metal.", "The magnetic orders were compared without spin–orbit coupling, which is strong on Ru, and can change which is lowest.", "r²SCAN+rVV10 can give a metal moments that are too large, or that the real one lacks, and can choose the wrong order."], "values": {"filled_shells": {"Ag 4d": {"electrons_per_atom": 9.9, "centre_eV": -2.66, "lower_mark_eV": -3.9, "upper_mark_eV": -1.0}, "Pb 6s": {"electrons_per_atom": 2.0, "centre_eV": -7.24, "lower_mark_eV": -8.4, "upper_mark_eV": -1.5}, "Pb 6p": {"electrons_per_atom": 1.4, "centre_eV": null, "lower_mark_eV": null, "upper_mark_eV": -1.9}, "Ru 4d": {"electrons_per_atom": 6.7, "centre_eV": -2.74, "lower_mark_eV": -4.7, "upper_mark_eV": -0.4}, "Br 4p": {"electrons_per_atom": 5.3, "centre_eV": -2.79, "lower_mark_eV": -4.7, "upper_mark_eV": -0.8}}, "states_at_the_fermi_level_per_eV_per_atom": 0.3, "mean_states_per_eV_per_atom_in_ranges_from_the_fermi_level": {"−1.5 to 0 eV": 0.79, "−0.3 to 0 eV": 0.56, "0 to 0.3 eV": 0.39, "0 to 1.5 eV": 0.12}, "shares_at_the_fermi_level_percent": {"Br 4p": 45, "Ru 4d": 39, "Ag 4d": 13, "Pb 6s": 1, "the rest": 2}, "states_at_the_fermi_level_per_eV_per_atom_of_its_element": {"Ag 4d": 0.23, "Pb 6s": 0.048, "Pb 6p": 0.014, "Ru 4d": 1.37, "Br 4p": 0.2}}, "structure": {"cell": {"a": 6.341, "b": 8.273, "c": 6.867, "beta": 110.74}, "sites": [["Ag", "2i", 0, 0.2415, 0], ["Pb", "1c", 0, 0, 0.5], ["Ru", "1f", 0, 0.5, 0.5], ["Br", "2m", 0.2762, 0, 0.2243], ["Br", "2n", 0.215, 0.5, 0.2625], ["Br", "4o", 0.2614, 0.2902, 0.7222]], "relaxed_in": "r²SCAN+rVV10", "starting_structure": "a calculated one from the Alexandria database"}, "ground_state": {"method": "r²SCAN+rVV10", "program": "our DFT code", "energy_above_hull_meV_per_atom": 18, "magnetic_order": "antiferromagnetic"}, "notes_on_the_results": {"notes": ["Part of Pb 6p lies far down, among the s bands, which pull its lower mark down to −14.9 eV, and can pull its centre too, which comes out at −4.73 eV, so neither is given as a value.", "Within 1.5 eV of the Fermi level the density of states, per eV and atom and averaged over about 0.1 eV, is highest (1.02) at −0.55 eV. Unaveraged, it is under 0.002, as in a gap or a very light band, from about +0.48 to +1.38 eV."]}, "run_times": {"this_property": ["Our DFT code, r²SCAN+rVV10 single point with density of states (24 atoms, 90 k-points, 480-point k-mesh for the density of states, spin-polarised): 6.8 min on 16 vCPUs (Intel Xeon)."]}}